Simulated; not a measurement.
{"material": "amorphous Ge₃₇Te₅₆Se₇", "nominal_atomic_percent": {"Ge": 37.0, "Se": 7.0, "Te": 56.0}, "how_its_cells_were_made": "A learned potential (a NEP) cooled 6 melts of about 100 atoms (starting temperature 1200 K) at 0.7 K/ps, under 0.3 GPa, and another, PET-MAD, annealed them. VASP, in r²SCAN+rVV10 without spin, then relaxed each glass's atoms and volume at 0 K. The melts were cooled under a load, which was chosen to bring six trial glasses near their measured densities. So fast a quench leaves more disorder than a real glass has, and the composition may really crystallise or unmix.", "cell": "Number 2 of 6. One cell's values scatter about the glass's.", "atoms_in_the_cell": {"Ge": 37, "Se": 7, "Te": 56}, "structure": {"method": "A learned potential's quench, last relaxed in r²SCAN+rVV10 by our DFT code.", "cubic_cell_side_angstrom": 14.895, "positions_angstrom": {"Ge": [[5.83, 5.27, 11.49], [1.29, 14.14, 4.71], [12.32, 4.22, 8.54], [5.51, 12.82, 0.66], [8.44, 4.44, 10.32], [3.47, 14.7, 12.88], [8.78, 1.27, 9.02], [11.09, 12.4, 12.44], [4.47, 1.19, 6.22], [3.77, 6.1, 0.13], [9.89, 13.97, 6.46], [3.19, 10.2, 1.95], [11.69, 0.39, 0.16], [1.74, 1.14, 1.35], [11.86, 4.09, 12.63], [4.06, 7.88, 11.59], [11.16, 11.13, 14.63], [1.58, 9.39, 3.6], [9.21, 3.57, 0.94], [11.78, 8.54, 4.53], [7.85, 12.88, 7.27], [2.56, 7.59, 7.93], [12.78, 8.1, 8.38], [5.1, 3.59, 2.63], [0.8, 10.39, 9.66], [1.6, 14.39, 8.36], [12.53, 9.14, 10.63], [1.64, 3.38, 13.41], [12.69, 2.83, 0.04], [7.26, 14.25, 3.73], [14.71, 6.31, 5.55], [0.6, 2.76, 6.7], [4.61, 7.64, 4.2], [4.98, 6.69, 7.94], [14.2, 12.49, 1.71], [10.41, 8.31, 1.02], [10.64, 6.94, 13.91]], "Se": [[0.79, 7.29, 2.83], [12.19, 14.48, 12.81], [9.03, 10.08, 0.11], [5.54, 6.97, 13.51], [14.81, 9.01, 11.43], [10.78, 0.13, 8.39], [12.82, 6.11, 13.72]], "Te": [[3.14, 9.21, 5.75], [4.3, 1.32, 10.94], [6.32, 12.34, 5.27], [14.37, 5.94, 8.35], [9.06, 1.04, 0.38], [6.69, 14.66, 8.72], [1.06, 0.45, 13.66], [14.35, 10.0, 7.45], [2.97, 5.62, 3.18], [14.45, 14.86, 6.74], [0.31, 3.46, 0.92], [5.48, 8.95, 2.14], [5.56, 0.18, 14.34], [10.34, 8.79, 12.02], [3.07, 5.37, 10.75], [11.98, 11.65, 10.09], [0.72, 12.95, 10.41], [8.63, 13.22, 12.14], [8.39, 10.67, 8.49], [9.63, 7.39, 3.27], [8.47, 3.52, 7.68], [10.91, 5.64, 10.2], [11.47, 12.98, 1.65], [1.55, 9.51, 0.03], [11.48, 3.97, 2.08], [2.32, 5.19, 6.03], [3.55, 12.72, 2.43], [10.19, 10.69, 4.26], [2.22, 1.86, 4.74], [13.78, 3.82, 4.87], [6.45, 6.7, 5.73], [7.59, 4.38, 2.85], [3.63, 13.51, 6.96], [0.87, 12.06, 14.32], [3.27, 12.12, 12.17], [4.4, 3.48, 0.05], [3.31, 9.95, 9.24], [10.69, 7.88, 6.96], [11.15, 3.66, 6.29], [1.65, 6.24, 13.26], [1.83, 1.72, 9.78], [8.82, 5.07, 13.66], [12.79, 9.35, 0.78], [7.25, 11.16, 10.97], [14.46, 0.07, 2.66], [5.09, 0.86, 3.48], [14.62, 11.18, 4.03], [8.95, 2.05, 11.44], [7.86, 12.63, 1.76], [9.22, 0.8, 4.63], [6.38, 7.58, 10.05], [5.28, 10.89, 13.87], [13.31, 2.1, 9.76], [11.79, 12.41, 5.74], [4.83, 4.19, 8.59], [14.38, 3.95, 11.57]]}}, "density": {"method": "The volume that VASP's r²SCAN+rVV10 gave after the learned potential's quench.", "known_error": "It was about 4% under the measured density in 32 chalcogenide glasses and films.", "g_per_cm3": 5.22}, "thermal_conductivity": {"method": "Calculated by the harmonic theory of Allen and Feldman, in r²SCAN+rVV10 without spin, by our plane-wave PAW DFT code. That relaxed the cell's atoms again at its volume, to 0.003 eV/Å, and found its force constants by perturbation theory, at 300 eV and Γ. They were interpolated to 4×4×4 wavevectors, with the long-ranged forces of the Born charges. A mode's diffusivity sums its couplings to the others by the heat flux, and we gave that sum's delta function a Gaussian's standard deviation of 0.31 meV, which is four spacings of the lower half of the modes. The modes have Bose–Einstein statistics, and the structure is frozen at every temperature. Anharmonicity, the long free paths of sound waves, any electrons' heat and a film's interfaces are left out.", "known_error": "It usually reads low, and it failed its check on changes. For about 35 chalcogenide glasses and films at room temperature, it gave a median of about 0.75 of the measured value, and 0.6 to 1.15 for eight in ten. Most bulk selenides read about 0.7, as did Ge₂Sb₂Te₅, the best-measured film, while one laboratory's films and two Te-rich glasses mostly read high. It followed the changes among bulk Ge–Ga–Se glasses, but among like tellurides it did worse than assuming none. Other temperatures are unchecked, and many such glasses soften or crystallise below 600 K.", "at_300_k_w_per_m_k": 0.131, "along_x_y_and_z_at_300_k_w_per_m_k": [0.112, 0.132, 0.151], "by_temperature_w_per_m_k": {"100 K": 0.123, "150 K": 0.128, "200 K": 0.13, "250 K": 0.131, "300 K": 0.131, "400 K": 0.132, "500 K": 0.132, "600 K": 0.132}}, "dielectric_response": {"method": "Perturbation theory in r²SCAN+rVV10 by our DFT code, on one shifted k-point, with the ions' part from the harmonic modes at Γ. One soft mode can dominate that part in a cell.", "known_error": "These weren't checked against measurements, and defect levels in a quenched cell's gap can inflate them. In 99 chalcogenide cells the electronic constant was a median 6% above that of a method in VASP, and the static one 9%. In this cell, the program warned that the k-points may be too few for this response.", "electronic_dielectric_constant": 15.7, "static_dielectric_constant": 26.5, "mean_born_charges_e": {"Ge": 2.07, "Se": -2.3, "Te": -1.08}}, "run_times": ["r²SCAN+rVV10 relaxation, perturbation theory with a field and Allen–Feldman sums in our DFT code (100 atoms): 2,833 s on 16 vCPUs (AMD EPYC)."]}